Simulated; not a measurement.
{"formula": "MgCuAu6", "space_group": "P4/mmm", "property": "plasma frequency and Fermi velocity", "method": {"name": "r²SCAN", "program": "The DFT code and BoltzTraP2 26.3.1", "known_error": "In our tests on 28 metals, its plasma frequencies missed the measured ones by 13% in the median and were mostly too high, most of all in the magnets Fe and FeSn, at 1.7 and 2.6 times the measured."}, "notes": ["BoltzTraP2 interpolated the bands from 2448 irreducible k-points. The sums over the Fermi surface are at 300 K, without spin–orbit coupling. The plasma frequency is Drude's, unscreened. All electrons are taken to have one mean free path λ, which isn't calculated. Correlations that make electrons heavier are left out."], "values": {"plasma_frequency_eV": 7.32, "rms_fermi_velocity_1e5_m_per_s": 10.7, "resistivity_times_mean_free_path_1e-16_ohm_m2": 10.2, "lowest_plasma_frequency_eV": 7.1, "highest_plasma_frequency_eV": 7.42, "resistivity_times_mean_free_path_along_best_axis_1e-16_ohm_m2": 10.0, "resistivity_times_mean_free_path_along_worst_axis_1e-16_ohm_m2": 10.5}, "structure": {"cell": {"a": 5.755, "c": 4.029}, "sites": [["Mg", "1a", 0, 0, 0], ["Cu", "1c", 0.5, 0.5, 0], ["Au", "2f", 0, 0.5, 0], ["Au", "4k", 0.2527, 0.2527, 0.5]], "relaxed_in": "r²SCAN", "starting_structure": "a calculated one from the Alexandria database"}, "ground_state": {"method": "r²SCAN", "program": "dft", "energy_above_hull_meV_per_atom": 19, "magnetic_order": "none"}, "notes_on_the_results": {"notes": ["The plasma frequency is 7.42 eV in the ab plane and 7.10 along c, with a root mean square of 7.32. On their own k-mesh, these sums have 0.30 states per eV and atom at the Fermi level.", "The resistivity times λ is 10.0 × 10⁻¹⁶ Ω m² in the ab plane and 10.5 along c, with a harmonic mean of 10.2."]}, "run_times": {"this_property": ["r²SCAN single point with band energies, 2 runs (8 atoms, 320 k-points): 18 s (bands at 69 k-points) and 21 s (bands at 164 k-points) on 4 vCPUs (AMD EPYC).", "r²SCAN single point with band energies, 9 runs (8 atoms, 320 k-points): from 10 s (bands at 385 k-points) to 52 s (bands at 972 k-points) on 16 vCPUs (AMD EPYC), summing to 2.9 min.", "BoltzTraP2, band interpolation and Boltzmann transport, 5 runs (8 atoms, 6 bands): from 14 s (385 irreducible k-points) to 55 s (2,448 irreducible k-points) on 4 vCPUs, summing to 2.0 min.", "Together these used 57 vCPU-minutes."]}}